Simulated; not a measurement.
{"material": "amorphous Zr₆₇Hf₃₃ oxide", "nominal_atomic_percent": {"Hf": 11.0, "O": 66.67, "Zr": 22.33}, "how_its_cells_were_made": "The learned potential PET-MAD-S 1.6 cooled 6 melts of about 100 atoms (starting temperature 4200 to 4500 K) at 93 to 99 K/ps, with its pressure corrected to DFT's, to 45% of their starting temperature, and then to 300 K in a few ps. VASP, in r²SCAN+rVV10 without spin, then relaxed each glass's atoms and volume at 0 K. Springs kept the hot anions from pairing. So fast a quench leaves more disorder than a real glass has, and the composition may really crystallise or unmix.", "cell": "Number 6 of 6. One cell's values scatter about the glass's.", "atoms_in_the_cell": {"Hf": 11, "O": 68, "Zr": 23}, "structure": {"method": "A learned potential's quench, last relaxed in r²SCAN+rVV10 by our DFT code.", "cubic_cell_side_angstrom": 10.81, "positions_angstrom": {"Hf": [[4.67, 5.33, 5.23], [6.04, 9.86, 8.68], [7.58, 7.18, 5.58], [2.02, 0.32, 4.74], [6.81, 1.33, 2.62], [5.1, 6.91, 8.12], [7.26, 10.38, 5.46], [1.55, 10.24, 7.98], [9.57, 10.43, 2.61], [3.37, 4.72, 10.44], [7.95, 1.55, 8.05]], "O": [[3.32, 1.54, 0.52], [0.87, 4.02, 8.02], [6.27, 5.54, 9.19], [8.59, 2.18, 3.66], [8.73, 8.89, 5.84], [9.55, 6.81, 4.54], [8.7, 6.37, 7.14], [4.76, 1.85, 2.58], [0.81, 5.07, 10.36], [1.82, 9.06, 4.63], [0.24, 2.77, 0.58], [7.88, 10.51, 3.62], [7.3, 6.56, 1.18], [5.25, 7.98, 9.96], [3.61, 6.7, 6.52], [6.45, 1.13, 9.44], [0.89, 3.44, 3.47], [3.26, 2.09, 5.0], [3.96, 1.6, 7.6], [4.64, 8.78, 7.49], [6.62, 3.07, 7.45], [8.3, 0.77, 1.31], [6.23, 0.38, 7.03], [2.53, 4.25, 1.42], [1.74, 4.51, 5.84], [10.33, 8.64, 3.08], [2.12, 1.01, 2.76], [7.25, 6.18, 3.87], [4.14, 7.12, 4.1], [8.69, 1.01, 6.19], [5.11, 3.54, 10.51], [6.13, 8.68, 5.23], [0.04, 9.36, 7.09], [4.34, 8.43, 1.65], [0.87, 6.84, 5.84], [6.14, 3.83, 4.86], [9.53, 4.93, 2.73], [0.13, 6.8, 8.38], [7.05, 8.13, 7.91], [5.92, 10.46, 1.79], [6.19, 1.14, 4.62], [8.52, 4.48, 9.94], [4.1, 3.99, 6.58], [1.0, 1.48, 6.28], [2.43, 10.0, 0.88], [8.35, 10.29, 8.37], [9.36, 1.55, 9.57], [10.74, 0.28, 4.21], [9.79, 8.65, 9.9], [4.25, 10.42, 9.63], [9.47, 4.05, 5.22], [3.89, 4.68, 3.52], [6.19, 5.97, 6.55], [1.31, 0.95, 9.24], [1.82, 8.72, 9.22], [10.29, 6.58, 1.05], [3.28, 6.13, 8.96], [2.81, 10.25, 6.51], [1.36, 6.04, 3.0], [2.97, 3.24, 9.17], [10.61, 10.57, 0.85], [4.73, 5.71, 0.95], [8.28, 8.86, 1.74], [7.11, 9.54, 10.39], [3.91, 10.27, 4.1], [2.33, 7.03, 0.54], [7.01, 3.5, 1.96], [9.14, 3.27, 7.76]], "Zr": [[6.61, 4.8, 0.37], [0.45, 4.64, 1.58], [9.16, 8.33, 8.01], [2.37, 2.87, 7.11], [6.38, 8.45, 1.03], [10.32, 3.47, 9.47], [10.0, 2.06, 5.17], [8.87, 10.57, 10.46], [5.28, 2.22, 6.08], [7.87, 4.13, 3.74], [4.45, 1.76, 9.62], [10.78, 8.49, 5.07], [3.06, 2.89, 3.01], [0.52, 7.22, 10.29], [9.0, 7.06, 2.47], [1.72, 5.92, 7.41], [0.3, 5.21, 4.57], [3.4, 8.67, 10.53], [7.7, 4.78, 7.95], [3.36, 6.42, 2.37], [3.94, 10.7, 2.13], [1.37, 1.01, 0.44], [3.95, 8.7, 5.49]]}}, "density": {"method": "The volume that VASP's r²SCAN+rVV10 gave after the learned potential's quench.", "known_error": "It was 4% from the measured density (root mean square) in 45 oxide glasses and dense films.", "g_per_cm3": 6.77}, "thermal_conductivity": {"method": "Calculated by the harmonic theory of Allen and Feldman, in r²SCAN+rVV10 without spin, by our plane-wave PAW DFT code. That relaxed the cell's atoms again at its volume, to 0.003 eV/Å, and found its force constants by perturbation theory, at 500 eV and Γ. They were interpolated to 4×4×4 wavevectors, with the long-ranged forces of the Born charges. A mode's diffusivity sums its couplings to the others by the heat flux, and we gave that sum's delta function a Gaussian's standard deviation of 1.1 meV, which is four spacings of the lower half of the modes. The modes have Bose–Einstein statistics, and the structure is frozen at every temperature. Anharmonicity, the long free paths of sound waves, any electrons' heat and a film's interfaces are left out.", "known_error": "It usually reads low, and it failed its check on films. For about 55 bulk oxide glasses at room temperature, it gave a median 0.8 of the measured value, and 0.65 to 1.1 for eight in ten. About a quarter of those were measured as diffusivities, which we multiplied by our own heat capacities. For 19 oxide and nitride films the median was 0.8 too, but that range was 0.5 to 1.6, and it predicted the changes between one laboratory's films no better than assuming none. In–Zn and In–Ga–Zn oxides read 0.45 to 0.75, and no oxide of Hf or Zr could be checked. Other temperatures are nearly unchecked, and the cold values can be much lower still, as Si₃N₄'s was at 100 K.", "cautions": ["Some of these results are doubtful; see the notes after them."], "at_300_k_w_per_m_k": 0.975, "along_x_y_and_z_at_300_k_w_per_m_k": [0.909, 0.973, 1.04], "by_temperature_w_per_m_k": {"100 K": 0.467, "150 K": 0.664, "200 K": 0.807, "250 K": 0.906, "300 K": 0.975, "400 K": 1.06, "500 K": 1.11, "600 K": 1.13}, "notes_on_the_results": {"cautions": ["In this cell, some interpolated modes away from Γ are imaginary, and are left out."]}}, "dielectric_response": {"method": "Perturbation theory in r²SCAN+rVV10 by our DFT code, on a shifted 2×2×2 mesh, with the ions' part from the harmonic modes at Γ. One soft mode can dominate that part in a cell.", "known_error": "These weren't themselves checked against measurements. In 356 oxide cells both constants were a median 2% above those of a method in VASP, whose static constant erred by about 25% against measured oxides. That one was 1.6 to 1.8 times too high for five of nine films with much La or Zr, and only 0.4 to 0.6 of the four highest measured constants, those of Nb₂O₅, SrTa₂O₆, LaLuO₃ and a bismuth borate.", "electronic_dielectric_constant": 4.65, "static_dielectric_constant": 23.1, "mean_born_charges_e": {"Hf": 4.97, "O": -2.57, "Zr": 5.22}}, "run_times": ["r²SCAN+rVV10 relaxation, perturbation theory with a field and Allen–Feldman sums in our DFT code (102 atoms): 737 s on 16 vCPUs (AMD EPYC)."]}